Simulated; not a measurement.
{"formula": "HfPt3", "space_group": "P6_3/mmc", "property": "Bader charges", "method": {"name": "r²SCAN, with Bader's analysis of the density", "program": "our DFT code", "known_error": "In our tests on over 100 crystals, our DFT code's and VASP's mean charges of an element differed by 0.01 e in the median, and by about 0.3 e at most, in perchlorates, where our DFT code's match a calculation with all the electrons."}, "notes": ["A Bader charge is not an oxidation state: in a salt it's usually smaller, and in an alloy it also counts how the atoms share the space.", "Our own script averages the atoms' charges, and gives any maximum of the density on a bond between two like atoms of a non-metal or metalloid to those atoms.", "Electrons between the atoms, as in an electride, count as an atom's unless the density has a maximum there.", "The values leave out spin–orbit coupling."], "structure": {"cell": {"a": 5.667, "c": 9.258}, "sites": [["Hf", "2a", 0, 0, 0], ["Hf", "2c", "1/3", "2/3", 0.25], ["Pt", "6g", 0.5, 0, 0], ["Pt", "6h", 0.8304, 0.6608, 0.25]], "relaxed_in": "r²SCAN", "starting_structure": "a measured one from the Crystallography Open Database"}, "values": {"mean_charges_e": {"Hf": 2.01, "Pt": -0.67}, "mean_basin_volumes_Å3": {"Hf": 11.4, "Pt": 17.6}}, "ground_state": {"method": "r²SCAN", "program": "our DFT code", "energy_above_hull_meV_per_atom": 0, "magnetic_order": "none"}, "run_times": {"this_property": ["Our DFT code, r²SCAN single point with Bader charges (16 atoms, 486 k-points): 73 s on 4 vCPUs (AMD EPYC)."]}}